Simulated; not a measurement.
{"formula": "CaTa4O11", "space_group": "P6_322", "property": "barrier to an ion's migration", "of": {"ion": "Ca", "charge": 2, "mechanism": "interstitial", "path": "the easiest"}, "method": {"name": "HSE06 in a supercell, on paths from nudged elastic bands in the learned potential PET-MAD", "program": "The DFT code, with UPET 0.3.1 and ASE 3.30 for the paths", "known_error": "In our tests on 21 barriers of charged defects in insulators, nearly all of them vacancies, HSE06 missed the measured one by 0.16 eV on average and was too low in 17, where r²SCAN missed by 0.13 eV."}, "notes": ["The barrier is the least energy, above the lowest form of one isolated interstitial, at which the hops that were found join into an endless path. The energy to make the interstitial, its binding to other defects, and zero-point motion are left out.", "The potential's own values, the hops' lengths and the size corrections come from structures that the learned potential PET-MAD relaxed and DFT didn't. The potential was trained on r²SCAN, and has no notion of charge.", "Each energy has its own size correction, for the strain between the defect and its periodic copies, which the potential finds in a cell of 288 atoms. By a sum over point charges, the charge's interaction with its copies makes the barrier too high by about 1.3 eV divided by the static permittivity, which wasn't calculated.", "HSE06 samples the supercell's whole zone with one special k-point.", "The ions may move in turn, so at the saddle the one that moves farthest needn't be in the bottleneck.", "Fixed settings of the search for hops, unless a run says otherwise: BFGS relaxes the defect's forms to 0.015 eV/Å or for 150 steps, whichever comes first. A band starts with 5 to 9 images between its ends, and has springs of 1 eV/Å² and the improved tangent. FIRE moves it to 0.3 eV/Å or for 25 steps, and then, with its top image climbing and looser limits for the others, to 0.04 eV/Å or for 80 steps. A band that passes a resting place is split there. A top image that hasn't settled is then moved on its own, by BFGS. A hop is given up if its ends relax to other places, if over 0.12 eV/Å is left on its top image, or if an atom jumps over 2.2 Å between images. In a larger cell BFGS relaxes each form and saddle to 0.01 eV/Å or for 110 steps, with a saddle kept from moving along its band. Any band still running 120 minutes into the search is stopped, and so is any relaxation at 180 minutes.", "Fixed settings of DFT's correction of a hop: it takes up to 10 quasi-Newton steps, which start from the potential's force constants and move no atom over 0.2 Å. They end once the next is predicted to change the energy by under 0.02 eV, or 0.06 after the last that is allowed, and that change is added. A saddle whose first forces reach 0.15 eV/Å (rms) is also tested by a step off it, if any step is left. HSE06 takes its own such steps after the semilocal functional's, from that one's geometry and force constants wherever it has settled the cell.", "The values leave out spin–orbit coupling.", "The remaining notes are on the crystal's structure and ground state.", "In a wide-gap oxide of Ti, V, Nb, Ta, Mo or W, the gap in r²SCAN is typically 0 to 15% below the measured edge of absorption, by our tests.", "With spin–orbit coupling a gap in r²SCAN is usually too narrow, so it needn't be nearer the real one than the gap without."], "caution": "Some of these results are doubtful; see the notes after them.", "values": {"barrier_eV": 1.66, "path_crosses_the_crystal": "in the ab plane", "hops_calculated_in_DFT": [{"between": "two like interstitial sites", "atoms_move_by_Å": [3.59, 3.59], "saddle_above_the_lowest_form_eV": 1.66}], "neighbours_of_the_ion_that_moves_farthest": {"at_the_limiting_saddle": "5 O at 2.19 to 2.44 Å, 1 more O at 2.92 Å and 4 Ta at 3.02 to 3.50 Å", "nearest_other_atom_there": "O at 3.53 Å", "nearest_O_there_had_they_not_moved": "2.06 to 2.59 Å", "nearest_O_when_it_is_on_its_lattice_site": "8 at 2.46 to 2.65 Å"}, "size_correction_in_the_barrier_eV": 0.15, "by_the_learned_potential_alone": {"barrier_eV": 1.73, "energies_along_the_limiting_hop_without_size_correction_eV": [0.0, 0.91, 1.58, 1.54, 1.35, 1.2, 1.34, 1.51, 1.57, 0.93, 0.0], "limiting_hop_bows_by_Å": 0.6}}, "structure": {"cell": {"a": 6.222, "c": 12.287}, "sites": [["Ca", "2c", "1/3", "2/3", 0.25], ["Ta", "2d", "1/3", "2/3", 0.75], ["Ta", "6g", 0.6414, 0, 0], ["O", "4f", "1/3", "2/3", 0.034], ["O", "6g", 0.2457, 0, 0], ["O", "12i", 0.0545, 0.4343, 0.6557]], "relaxed_in": "r²SCAN", "starting_structure": "a measured one from the Crystallography Open Database"}, "ground_state": {"method": "r²SCAN", "program": "dft", "energy_above_hull_meV_per_atom": 0, "magnetic_order": "none"}, "notes_on_the_results": {"notes": ["The supercell has 96 atoms and repeats every 10.8 Å, with the crystal's lattice held. The interstitial is made by adding Ca²⁺, against a uniform background charge, so no polaron goes with it. The lattice is r²SCAN's, and HSE06's own could give another barrier. The potential has no notion of charge, so its own energies may be those of another charge.", "As the potential relaxes it, without DFT, the interstitial is at (0.00, 0.00, 0.25), with 6 O at 2.52 Å, 6 more O at 3.42 Å and 9 Ta at 3.57 to 3.80 Å.", "In the potential, and before any correction for the cell's size, the limiting hop has a resting place on the way, 0.37 eV below the saddle.", "For comparison, r²SCAN by the DFT code puts the limiting saddle 1.74 eV above the same form of the interstitial, with the same correction for the cell's size, where HSE06 has 1.66.", "On the interstitial as r²SCAN had relaxed it, HSE06 found forces of 0.06 eV/Å (rms), so small that the gain from relaxing was only estimated. On the saddle as r²SCAN had relaxed it, HSE06 found forces of 0.07 eV/Å (rms), and took 1 step, which moved atoms by up to 0.06 Å.", "In the supercell the potential has 1.58 eV for the saddle that limits its own easiest path, and on the same structures, with no atom moved, a second potential, PET-OMat, has 1.54 eV.", "The search follows a limited number of forms and hops, and can miss a lower path. Of 3 candidate hops, 1 was followed to a saddle."]}, "run_times": {"this_property": ["HSE06 single point, 4 runs: from 6 s (32 atoms, 4 k-points) to 70 s (97 atoms, 1 k-point, charged cell) on 16 vCPUs, summing to 3.2 min.", "r²SCAN single point, 5 runs: from 7 s (32 atoms, 4 k-points) to 35 s (97 atoms, 1 k-point, charged cell) on 4 vCPUs (AMD EPYC), summing to 2.2 min.", "The learned potential PET-MAD, relaxations and nudged elastic bands for an interstitial's hops (97 atoms, at least 1 path, minima and saddles relaxed again with 289 atoms): 46 min on 16 vCPUs (Intel Xeon).", "The learned potential PET-MAD, finite-difference Hessian to precondition DFT's steps, 2 runs (97 atoms): 83 to 88 s each on 4 vCPUs (AMD EPYC).", "Together these used 13 vCPU-hours."]}}